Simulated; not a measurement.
{"formula": "Ag2ZnSiSe4", "space_group": "I-4", "property": "point defect", "of": {"defect": "Se vacancy"}, "method": {"name": "DD-RSH-CAM supercell at one k-point, with the atoms held where r²SCAN left them after a search in PBEsol, and corrected for its size", "program": "VASP 6.6.1, with our DFT code for the band gap and the permittivities, and pydefect 0.10.1 for the correction", "known_error": "Seven anion vacancies' levels were 0.2 eV from measured ones on average."}, "notes": ["Charges from +2 to 0 were calculated, in a supercell of 48 atoms whose images lie 10.9 Å apart. There, at one mean-value k-point, away from Γ, VASP relaxed seven defect structures with PBEsol, and then, with r²SCAN, the best at each charge that the defect held. A relaxation stops, often at its first step in the second functional, once it is predicted to gain under 4 meV more in the first or 8 meV in the second, and that gain is counted. One that runs out of steps may have up to 50 meV left. The size correction (after Kumagai and Oba) uses a static permittivity of 9.5 to 10.0 by axis.", "Only the nearest neighbours are listed, so longer bonds may be left out.", "The remaining notes are on the crystal's structure and ground state.", "r²SCAN puts Cu's and Ag's filled d levels too high, so such a compound's gap is typically 0.6 to 1.1 eV too narrow, and can close."], "caution": "Some of these results are doubtful; see the notes after them.", "values": {"host_band_gap_eV": 2.47, "stable_charges": null, "transition_levels": [{"charges": "+2/0", "above_valence_band_eV": 0.89, "below_conduction_band_eV": 1.58}]}, "structure": {"cell": {"a": 5.981, "c": 10.79}, "sites": [["Ag", "2a", 0, 0, 0], ["Ag", "2c", 0, 0.5, 0.25], ["Zn", "2b", 0, 0, 0.5], ["Si", "2d", 0, 0.5, 0.75], ["Se", "8g", 0.2096, 0.2645, 0.6295]], "relaxed_in": "r²SCAN", "starting_structure": "a calculated one, made by putting other elements into a structure from the Materials Project or the Crystallography Open Database and relaxing it with the learned potential PET-OMat"}, "ground_state": {"method": "r²SCAN", "program": "our DFT code", "energy_above_hull_meV_per_atom": 6, "magnetic_order": "none"}, "notes_on_the_results": {"notes": ["VASP then ran DD-RSH-CAM on three of the defect's structures and on the perfect cell, with the atoms held. Those are the states that were stable in r²SCAN or might become so, and the hybrid hasn't tested any other charge. The valence-band top is the perfect cell's highest level, moved by r²SCAN's step from its k-point to the true top, and the gap of 2.5 eV is DD-RSH-CAM's by our DFT code. DD-RSH-CAM's share of exact exchange falls from 100% at short range to 14% at long range, which is the inverse of the crystal's electronic permittivity, and is half way between at 0.4 Å.", "The study in r²SCAN has these doubts. A separate search, for the crystal's doping limits, found this defect lower, with a formation energy at the valence-band top of 3.55 eV at a charge of −1 and 5.44 eV at −2. So which charges are stable isn't settled, nor is any level or energy that this undercuts. The hybrid ran only on its structures, so a level beside a charge of −1 and −2 isn't settled here either.", "As the Fermi level rises through the gap, the defect's charge seems to go from +2 to 0. (+2/0) lies 0.89 eV above the valence-band top and 1.58 eV below the conduction-band bottom. It takes more than one electron at once (negative U), and there the charge +1 lies 0.32 eV higher. No negative state was found to be stable in the gap.", "Counting from the valence-band top, the study from r²SCAN's energies, in HSE06's gap of 2.0 eV, has (+2/0) at 0.58 eV. That puts (+2/0) 1.39 eV below HSE06's conduction-band bottom.", "At a charge of +2, its nearest Si (at first 2.29 Å away) moves about 0.95 Å outwards, its nearest Zn (at first 2.45 Å away) moves about 0.8 Å outwards, and its 2 nearest Ag (at first 2.64 to 2.69 Å away) move about 0.75 Å outwards. At a charge of 0, one Ag atom nearby moves 1.4 Å towards the site, and then has 1 Si at 2.51 Å, 1 Se at 2.87 Å and 1 Ag at 2.96 Å.", "No run was made at a negative charge, since the search stops where PBEsol shows no level of the defect's own for more electrons, so such a state isn't ruled out."]}, "run_times": {"this_property": ["Our DFT code, r²SCAN DFPT permittivity and Born charges with their ground state (8 atoms, 128 k-points, further k-points of its own for the field's response): 39 s on 16 vCPUs (AMD EPYC).", "Our DFT code, RPA@r²SCAN dielectric matrix at one q-point with its ground state (8 atoms, 4 k-points, 805 empty bands, 150 eV screening cutoff): 13 s on 16 vCPUs (AMD EPYC).", "Our DFT code, DD-RSH-CAM single point (8 atoms, 75 k-points): 44 s on 16 vCPUs (AMD EPYC).", "Our DFT code, DD-RSH-CAM's screened stand-in single point with band energies (8 atoms, 75 k-points, bands at 2 k-points): 2.0 min on 16 vCPUs (AMD EPYC).", "Our DFT code, r²SCAN single point (8 atoms, 4×4×4 k-mesh): 10 s on 4 vCPUs (AMD EPYC).", "Our DFT code, HSE06 single point with band energies (8 atoms, 75 k-points, bands at 2 k-points): 57 s on 16 vCPUs (AMD EPYC).", "Our DFT code, r²SCAN single point with band energies (8 atoms, 5×5×5 k-mesh, bands at 4 k-points): 11 s on 4 vCPUs (AMD EPYC).", "Our DFT code, r²SCAN DFPT Γ-point phonons, permittivity and Born charges with their ground state (8 atoms, 128 k-points, further k-points of its own for the field's response): 70 s on 16 vCPUs (AMD EPYC).", "pydefect, finite-size charge corrections, 8 runs: 2 to 3 s each on 4 vCPUs (AMD EPYC), summing to 20 s.", "Its runs, timed or not, include those on the perfect crystal, and the semilocal search for the defect's structures."]}}